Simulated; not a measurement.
{"formula": "Ba2BiPdO6", "space_group": "C2/m", "property": "electric field gradients and quadrupole couplings", "method": {"name": "r²SCAN", "program": "dft", "known_error": "In our tests on 74 crystals, none a known magnet or with a U, 83 quadrupole couplings lay typically 10% from the measured ones, but small ones can be far off, and in four salts with nearly degenerate d orbitals Fe's Mössbauer splittings were mostly 1.6 to 3 times too large."}, "notes": ["The gradients are for atoms at rest. Vzz is the tensor's principal value of largest size. A coupling is the size of eQVzz/h, for the isotope's tabulated quadrupole moment Q (Stone, IAEA, INDC(NDS)-0833, 2021, and for Bi arXiv:2503.19488). A site's number counts its element's sites in the structure's order. The gradients are calculated with harder PAW data than usual, which can change the gradients at elements other than Bi by about a tenth.", "Spin–orbit coupling is left out, which can move the gradients at and beside Bi. In our tests it moved some heavy elements' by next to nothing, and Bi's in Bi₂Se₃ by over half.", "The gradients are those of the magnetic state, whose order, uneven filling of the orbitals or slight distortion can give a site a gradient or an asymmetry that the structure's symmetry forbids. Where it makes a site's atoms differ, the largest is given. An NQR line leaves out the hyperfine field of that order, which would split it.", "The remaining notes are on the crystal's structure and ground state.", "r²SCAN can choose the wrong magnetic order, or give one to a crystal that really has none."], "caution": "Some of these results are doubtful; see the notes after them.", "structure": {"cell": {"a": 11.638, "b": 5.665, "c": 5.243, "beta": 110.73}, "sites": [["Ba", "4i", 0.2689, 0, 0.7883], ["Bi", "2a", 0, 0, 0], ["Pd", "2d", 0, 0.5, 0.5], ["O", "4i", 0.1807, 0, 0.2524], ["O", "8j", 0.0668, 0.26, 0.7824]], "relaxed_in": "r²SCAN", "starting_structure": "a calculated one from the Alexandria database"}, "values": {"sites": {"Ba": {"Vzz_1e21_V_per_m2": -10.5, "asymmetry": 0.98, "isotope": "137Ba", "quadrupole_coupling_size_MHz": 59.7, "highest_NQR_line_MHz": 34.3}, "Bi": {"Vzz_1e21_V_per_m2": -40.4, "asymmetry": 0.01, "Vzz_axis": "towards a neighbouring O", "isotope": "209Bi", "quadrupole_coupling_size_MHz": 412, "highest_NQR_line_MHz": 68.7}, "Pd": {"Vzz_1e21_V_per_m2": null}, "O1": {"Vzz_1e21_V_per_m2": 13.2, "asymmetry": 0.09, "isotope": "17O", "quadrupole_coupling_size_MHz": 8.14, "highest_NQR_line_MHz": 2.44}, "O2": {"Vzz_1e21_V_per_m2": 9.53, "asymmetry": 0.36, "isotope": "17O", "quadrupole_coupling_size_MHz": 5.9, "highest_NQR_line_MHz": 1.73}}}, "ground_state": {"method": "r²SCAN", "program": "dft", "energy_above_hull_meV_per_atom": 112, "magnetic_order": "antiferromagnetic"}, "notes_on_the_results": {"notes": ["In 10²¹ V/m², Vzz comes out as −18.9 (asymmetry 0.06) at Pd. That isn't given as a value, since it's what is left of large parts that cancel, on which our codes have disagreed.", "By Löwdin's projections, Bi's p orbital along the axis of Vzz holds 0.57 electrons, and the two across it 0.56 each on average. These counts move charge from anions to cations, so they compare only between sites with like neighbours, and to about 0.03 electron. In our tests an imbalance of under 0.2 electron followed the gradient poorly.", "Where the asymmetry is near 1, Vzz's sign and axis say little.", "The remaining notes are on the crystal's structure and ground state.", "Without a U, the gap in r²SCAN of a compound with moments on an open d shell can be several times too narrow."]}, "run_times": {"this_property": ["r²SCAN single point with electric field gradients (20 atoms, 300 k-points, spin-polarised, 800 eV cutoff): 2.4 min on 16 vCPUs (AMD EPYC).", "r²SCAN single point (20 atoms, 300 k-points, spin-polarised): 91 s on 16 vCPUs (AMD EPYC).", "Together these used 62 vCPU-minutes."]}}